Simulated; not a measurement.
{"subject": "Diffusion of one Cr adatom at an A step (with a square microfacet) of Mg(0001)", "series": ["Adatoms at an A step (with a square microfacet) of Mg(0001), in which the adatom changes", "Cr adatoms at an A step (with a square microfacet) of metals' close-packed faces, in which the substrate's metal changes"], "substrate": "The cell has Mg₁₀₈ and one adatom, in 9.53 × 22.60 Å at 90°, and is 26.3 Å high. It was cut from the hcp crystal (a = 3.177 Å in r²SCAN+rVV10, and r²SCAN+rVV10's c/a of 1.618), with close-packed rows along x, and its lowest 54 atoms are held. The slab is the vicinal (1 0 -1 8) face, whose straight steps have no kinks and lie only four or five rows apart. The clean slab was relaxed in each semilocal method, also from one random shake, which found nothing lower by over 0.02 eV. No other reconstruction was tried, whatever the real face does.", "method": {"r²SCAN+rVV10": "Plane-wave PAW in the DFT code, with a cutoff of 510 eV (the middle of a smooth one), 4 × 2 k-points shifted off Γ, Gaussian smearing of 0.15 eV extrapolated to zero, and a dipole correction. Spin is collinear, with a free moment. Each site and saddle is converged to 0.03 eV/Å on DFT's own forces, and each saddle's DFT curvature along its path is negative or nearly zero, unless a doubt says otherwise. Forces had an SCF tolerance of 1e-6 eV an atom, which is looser than the default. Each energy had the default, and the program's search for lower electronic states.", "PBEsol": "Converged in the same way at its own lattice constant (-0.0%), with a cutoff of 420 eV. r²SCAN+rVV10's points didn't give its barriers, so it had a search of its own, from those paths.", "RPBE": "Converged in the same way at its own lattice constant (+1.7%), with a cutoff of 420 eV. Its points began at r²SCAN+rVV10's, and it had no search of its own for other sites or paths.", "search": "The learned potential PET-OMat-S v1.0.0, corrected to this case's 53 r²SCAN+rVV10 points, proposed the structures. From 22 unlike places it found 4 sites and traced 5 paths between sites, and 2 exchanges with one surface atom, of which DFT followed the lowest if it came within about 0.6 eV of the hops. Every energy here is DFT's, but which sites a saddle joins, and the stability of each point in other directions, rest on that corrected potential.", "left_out": "The energies have no zero-point or thermal part, and no spin–orbit coupling. The cell is neutral, and the surface has no defects but those named."}, "known_errors": ["Against 5 measured barriers along steps, r²SCAN+rVV10's median error is 35% (0.27 eV), and against 10 measured Ehrlich–Schwoebel barriers it is 0.15 eV (120% of their mean size), with 0.68 eV the worst. PBEsol's are 39% and 136%, and RPBE's 30% and 98%. Always guessing the median measured value would err by 18% and 0.05 eV (44%), so both miss our marks. It was noticed afterwards that one measured descent probably counts from a trap at the step's brink. Counted so, r²SCAN+rVV10's median error falls to 0.10 eV (85%), which still misses. Real steps have kinks, at which descent can be easier. On flat faces, mostly of metals, r²SCAN+rVV10's barriers have a median error of 26% against 87 measurements, which misses our mark of 20%.", "Against 26 measured adsorption energies of metal atoms, nearly all on metals, r²SCAN+rVV10's median error is 26% (0.53 eV; always guessing the measured median gives 15%), and it binds too strongly in 21. That misses our mark of 10%.", "A harder search from other starts, begun on another potential, was made for 7 random cases of this sort (1 slower one had not ended, and may do worse). It changed none of 27 barriers by over 0.03 eV, and 1 more had a value in only one of the searches. Rearranged structures are only met by chance, and it met one over 0.1 eV below the usual search's lowest in none of those cases.", "In 4 random cases at steps, one more layer with a finer k-mesh and more vacuum changed barriers by a mean of 0.02 eV (4% of their mean size) and at most 0.05 eV, and adsorption energies by a mean of 0.01 eV (1% or less of their mean size) and at most 0.01 eV. It changed one case's Ehrlich–Schwoebel barriers by more, from +0.09 to -0.06 eV by a hop, and from -0.07 to -0.16 by exchange. Wider terraces weren't tried. "], "meanings": "An adsorption energy is from the clean slab and the free atom, and is negative where the atom binds. The terrace's hop runs along the step, between the first and second rows behind the edge's own, though here its highest saddle lies between the second and the third in r²SCAN+rVV10, PBEsol and RPBE. A barrier for descending counts from the lowest site at the brink, or from the terrace's if the brink has none. An Ehrlich–Schwoebel barrier is the descent's saddle less that of the terrace's hop. In an exchange the adatom takes the place of an atom of the edge, and pushes it out to the step's foot. Exchange on the terrace and along the foot isn't covered, though on some (100) faces it is the terrace's easier move.", "doubts": ["Some of these results are doubtful; see the notes after them."], "energies_eV": {"barrier for hopping on the terrace": {"r²SCAN+rVV10": 0.008, "PBEsol": 0.015, "RPBE": 0.012}, "barrier for hopping along the step's foot": {"r²SCAN+rVV10": 0.321, "PBEsol": 0.34, "RPBE": 0.308}, "barrier for descending by a hop": {"r²SCAN+rVV10": 0.334, "PBEsol": 0.38, "RPBE": 0.249}, "Ehrlich–Schwoebel barrier, by a hop": {"r²SCAN+rVV10": 0.309, "PBEsol": 0.319, "RPBE": 0.191}, "barrier for descending by exchange": {"r²SCAN+rVV10": 0.049, "PBEsol": 0.014, "RPBE": 0.038}, "Ehrlich–Schwoebel barrier, by exchange": {"r²SCAN+rVV10": 0.024, "PBEsol": -0.047, "RPBE": -0.02}, "energy at the step's foot, from the terrace": {"r²SCAN+rVV10": -0.736, "PBEsol": -0.779, "RPBE": -0.68}, "adsorption energy at the step's foot": {"r²SCAN+rVV10": -2.288, "PBEsol": -2.452, "RPBE": -1.989}, "adsorption energy in the rearranged structure": {"r²SCAN+rVV10": -2.49}}, "agreement_between_methods": ["The barrier for hopping along the step's foot spans 0.032 eV among these 3 methods, or 10% of their mean size.", "They disagree on the sign of the Ehrlich–Schwoebel barrier, by exchange.", "The adsorption energy at the step's foot spans 0.463 eV among these 3 methods, or 21% of their mean size.", "Of descent by a hop and descent by exchange, descent by exchange is lower in r²SCAN+rVV10, PBEsol and RPBE."], "rates_per_second": {"about": "At 25, 100, 250 and 400 °C, for crossing one copy of that saddle from the site that its barrier counts from, by transition-state theory with no tunnelling or recrossing. Every method takes r²SCAN+rVV10's prefactors, which treat the adatom alone, on a held slab, as a quantum harmonic oscillator. The prefactors haven't been checked against measurements, and an error of 0.1 eV in a barrier changes a rate 49-fold at 25 °C and 5.6-fold at 400 °C.", "hopping on the terrace": {"prefactor": "1.1e12, 1.1e12, 1.1e12, 1.1e12 (from vibrations of 1.0, 2.5 and 3.9 THz at the site, and 2.3 and 3.8 THz across the saddle)", "note": "The barrier is under 3 kT from 25 °C in r²SCAN+rVV10, PBEsol and RPBE. The motion is then no longer by separate hops, and the rate is only a scale.", "r²SCAN+rVV10": "8.4e11, 8.9e11, 9.5e11, 9.9e11", "PBEsol": "6.4e11, 7.1e11, 8.2e11, 8.8e11", "RPBE": "7.1e11, 7.8e11, 8.7e11, 9.3e11", "fastest_over_slowest": "1.3, 1.2, 1.2, 1.1"}, "hopping along the step's foot": {"prefactor": "3.1e12, 3.1e12, 3.1e12, 3.1e12 (from vibrations of 2.9, 3.2 and 3.6 THz at the site, and 2.7 and 3.9 THz across the saddle)", "r²SCAN+rVV10": "1.2e7, 1.4e8, 2.5e9, 1.2e10", "PBEsol": "5.5e6, 7.9e7, 1.6e9, 8.7e9", "RPBE": "1.9e7, 2.1e8, 3.3e9, 1.5e10", "fastest_over_slowest": "3.5, 2.7, 2, 1.7"}, "descending by a hop": {"prefactor": "1.7e12, 1.7e12, 1.7e12, 1.7e12 (from vibrations of 1.2, 2.8 and 3.9 THz at the site, and 2.3 and 3.5 THz across the saddle)", "r²SCAN+rVV10": "3.9e6, 5.3e7, 1.0e9, 5.4e9", "PBEsol": "6.5e5, 1.3e7, 3.7e8, 2.4e9", "RPBE": "1.1e8, 7.4e8, 6.8e9, 2.3e10", "fastest_over_slowest": "1.6e2, 59, 18, 9.6"}, "descending by exchange": {"prefactor": "1.1e12, 1.1e12, 1.1e12, 1.1e12 (assumed to be that for hopping on the terrace, so these rates may be tenfold off or more)", "note": "The barrier is under 3 kT from 25 °C in r²SCAN+rVV10, PBEsol and RPBE. The motion is then no longer by separate hops, and the rate is only a scale.", "r²SCAN+rVV10": "1.7e11, 2.5e11, 3.8e11, 4.9e11", "PBEsol": "6.6e11, 7.4e11, 8.3e11, 8.9e11", "RPBE": "2.6e11, 3.5e11, 4.9e11, 5.9e11", "fastest_over_slowest": "3.9, 3, 2.2, 1.8"}}, "sites_and_saddles_in_r²SCAN+rVV10": {"terrace site": {"nearest_neighbours_A": "2 Mg at 2.78, 1 Mg at 3.11", "distance_beyond_the_edge's_row_A": -5.54, "height_over_the_edge's_row_A": 2.11, "most_displaced_atom_of_the_slab": "Mg, by 0.21 Å", "adatom's_Hirshfeld_moment_muB": 4.87, "cell's_moment_muB": 5.07, "change_in_the_work_function_eV": -0.14, "atoms_around_the_adatom_A": "Cr 0.00 0.00 0.00; Mg -1.68 0.67 -2.11; Mg 1.68 0.67 -2.10; Mg 0.00 -1.98 -2.39; Mg 0.00 3.13 -1.19; Mg -3.18 -2.02 -2.47; Mg 3.18 -2.02 -2.47"}, "saddle on the terrace": {"energy_over_the_terrace_site_eV": 0.008, "nearest_neighbours_A": "1 Mg at 2.77, 1 Mg at 2.81, 1 Mg at 3.06", "distance_beyond_the_edge's_row_A": -6.53, "height_over_the_edge's_row_A": 2.15, "most_displaced_atom_of_the_slab": "Mg, by 0.21 Å", "adatom's_Hirshfeld_moment_muB": 4.89, "cell's_moment_muB": 5.05, "change_in_the_work_function_eV": -0.13, "adatom's_rough_share_of_the_motion_along_the_path": 0.87, "atoms_around_the_adatom_A": "Cr 0.00 0.00 0.00; Mg 0.48 -1.06 -2.52; Mg -1.21 1.72 -1.87; Mg 1.99 1.59 -1.68; Mg -2.66 -1.01 -2.20; Mg 0.42 4.24 -1.07; Mg 3.63 -1.04 -2.27"}, "site at the brink": {"energy_over_the_terrace_site_eV": -0.017, "nearest_neighbours_A": "1 Mg at 2.76, 1 Mg at 2.77, 1 Mg at 3.17, 1 Mg at 3.19", "distance_beyond_the_edge's_row_A": -1.23, "height_over_the_edge's_row_A": 2.01, "most_displaced_atom_of_the_slab": "Mg, by 0.36 Å", "adatom's_Hirshfeld_moment_muB": 4.84, "cell's_moment_muB": 4.86, "change_in_the_work_function_eV": -0.14, "atoms_around_the_adatom_A": "Cr 0.00 0.00 0.00; Mg -0.88 -1.00 -2.42; Mg 0.86 1.99 -1.72; Mg -2.30 1.57 -1.52; Mg 2.25 -0.87 -2.09; Mg 0.76 -3.58 -2.78; Mg 4.01 1.66 -1.62"}, "saddle of the descent by a hop": {"energy_over_the_terrace_site_eV": 0.317, "nearest_neighbours_A": "2 Mg at 2.84", "distance_beyond_the_edge's_row_A": 1.08, "height_over_the_edge's_row_A": 2.04, "most_displaced_atom_of_the_slab": "Mg, by 0.06 Å", "adatom's_Hirshfeld_moment_muB": 5.08, "cell's_moment_muB": 4.87, "change_in_the_work_function_eV": -0.19, "adatom's_rough_share_of_the_motion_along_the_path": 0.95, "atoms_around_the_adatom_A": "Cr 0.00 0.00 0.00; Mg -1.63 -0.56 -2.25; Mg 1.63 -0.55 -2.25; Mg 0.00 -3.18 -2.73; Mg 1.58 1.98 -4.13; Mg -1.58 1.98 -4.13"}, "saddle of the descent by exchange": {"energy_over_the_terrace_site_eV": 0.031, "nearest_neighbours_A": "1 Mg at 2.70, 1 Mg at 2.84, 1 Mg at 2.90", "distance_beyond_the_edge's_row_A": -0.97, "height_over_the_edge's_row_A": 1.65, "most_displaced_atom_of_the_slab": "Mg, by 0.99 Å, with its neighbours 1 Cr at 2.70, 1 Mg at 2.84, 2 Mg at 3.18, 1 Mg at 3.24 Å", "adatom's_Hirshfeld_moment_muB": 4.78, "cell's_moment_muB": 4.89, "change_in_the_work_function_eV": -0.06, "adatom's_rough_share_of_the_motion_along_the_path": 0.35, "atoms_around_the_adatom_A": "Cr 0.00 0.00 0.00; Mg -0.24 2.31 -1.38; Mg 1.47 -1.36 -2.02; Mg -1.70 -1.29 -1.96; Mg 2.85 1.23 -1.17; Mg -3.24 1.25 -1.20"}, "site at the step's foot": {"energy_over_the_terrace_site_eV": -0.736, "nearest_neighbours_A": "2 Mg at 2.85, 2 Mg at 2.97, 1 Mg at 3.05", "distance_beyond_the_edge's_row_A": 2.64, "height_over_the_edge's_row_A": -0.27, "most_displaced_atom_of_the_slab": "Mg, by 0.16 Å", "adatom's_Hirshfeld_moment_muB": 4.71, "cell's_moment_muB": 4.95, "change_in_the_work_function_eV": 0.01, "atoms_around_the_adatom_A": "Cr 0.00 0.00 0.00; Mg -1.64 -0.07 -2.33; Mg 1.64 -0.07 -2.33; Mg -1.58 -2.50 -0.25; Mg 1.59 -2.50 -0.25; Mg 0.00 2.58 -1.63; Mg 0.00 -2.72 -2.95"}, "saddle along the step's foot": {"energy_over_the_terrace_site_eV": -0.415, "nearest_neighbours_A": "1 Mg at 2.70, 1 Mg at 2.99, 1 Mg at 3.08, 1 Mg at 3.09", "distance_beyond_the_edge's_row_A": 3.17, "height_over_the_edge's_row_A": -0.32, "most_displaced_atom_of_the_slab": "Mg, by 0.33 Å", "adatom's_Hirshfeld_moment_muB": 4.82, "cell's_moment_muB": 4.89, "change_in_the_work_function_eV": -0.01, "adatom's_rough_share_of_the_motion_along_the_path": 0.87, "atoms_around_the_adatom_A": "Cr 0.00 0.00 0.00; Mg 0.00 -0.64 -2.63; Mg 0.00 -2.97 -0.37; Mg 1.56 2.05 -1.69; Mg -1.56 2.05 -1.69; Mg -3.14 -0.59 -2.25; Mg 3.14 -0.59 -2.25"}, "rearranged structure": {"energy_over_the_terrace_site_eV": -0.939, "nearest_neighbours_A": "1 Mg at 2.91, 2 Mg at 2.94, 1 Mg at 3.00, 1 Mg at 3.02, 1 Mg at 3.08, 1 Mg at 3.11, 1 Mg at 3.12", "distance_beyond_the_edge's_row_A": -0.01, "height_over_the_edge's_row_A": -0.2, "most_displaced_atom_of_the_slab": "Mg, by 2.94 Å, with its neighbours 1 Cr at 2.94, 1 Mg at 2.96, 1 Mg at 3.05, 1 Mg at 3.10, 1 Mg at 3.24 Å", "adatom's_Hirshfeld_moment_muB": 4.5, "cell's_moment_muB": 4.86, "change_in_the_work_function_eV": 0.0, "atoms_around_the_adatom_A": "Cr 0.00 0.00 0.00; Mg -1.57 -0.13 -2.45; Mg -1.36 2.49 0.75; Mg 1.61 -0.16 -2.46; Mg -1.55 -2.55 -0.31; Mg 1.58 -2.56 -0.30; Mg 0.11 2.48 -1.82; Mg 3.11 0.02 0.19; Mg -3.11 0.04 0.27; Mg 0.02 -2.83 -3.06"}}, "clean_surface": {"work_function_eV": {"r²SCAN+rVV10": 3.79, "PBEsol": 3.72, "RPBE": 3.6}}, "free_atom": {"moment_muB": {"r²SCAN+rVV10": 6.0, "PBEsol": 6.0, "RPBE": 6.0}}, "notes_on_the_results": {"doubts": ["The search met a structure in which the atom has gone beneath the surface, or displaced or reacted with its atoms, and which is 0.20 eV lower in r²SCAN+rVV10 and 0.26 eV lower in PBEsol. So any barriers are those of a metastable adatom. In r²SCAN+rVV10 that structure is the exchange's end."]}, "run_times": ["r²SCAN+rVV10 relaxation of a bulk metal in the DFT code (2 atoms): 15 s on 8 vCPUs (AMD EPYC).", "r²SCAN+rVV10 relaxation of a clean slab (108 atoms): 662 s on 16 vCPUs (Intel Xeon 6975P-C).", "search for sites and paths on the learned potential PET-OMat-S v1.0.0 (109 atoms): 154 s on 8 vCPUs (Intel Xeon).", "r²SCAN+rVV10 single points that steer the search in the DFT code, 14 runs (109 atoms): 13 to 40 s each on one H100.", "search for sites and paths on the learned potential PET-OMat-S v1.0.0, corrected to the DFT points so far, 12 runs (109 atoms): 232 to 630 s each on 8 vCPUs (AMD EPYC, Intel Xeon).", "r²SCAN+rVV10 points that settle a minimum, and its search for lower states, in the DFT code, 5 runs (109 atoms): 35 to 51 s each on one H100.", "r²SCAN+rVV10 points that settle a saddle, and its search for lower states, in the DFT code, 6 runs (109 atoms): 43 to 126 s each on one H100.", "r²SCAN+rVV10 single point of a clean slab, with the search for lower states, in the DFT code (108 atoms): 30 s on one H100.", "r²SCAN+rVV10 states of a free atom in the DFT code (1 atoms): 31 s on 8 vCPUs (AMD EPYC).", "r²SCAN+rVV10 single points for the adatom's vibrations in the DFT code, 6 runs (109 atoms): 42 to 55 s each on one H100.", "PBEsol relaxation of a bulk metal in the DFT code (2 atoms): 7 s on 8 vCPUs (AMD EPYC).", "PBEsol relaxation of a clean slab, 2 runs (108 atoms): 31 to 399 s each on 16 vCPUs (AMD EPYC, AMD EPYC 9755).", "PBEsol single point of a clean slab, with the search for lower states, in the DFT code (108 atoms): 446 s on 16 vCPUs (Intel Xeon 6975P-C).", "PBEsol states of a free atom in the DFT code (1 atoms): 10 s on 8 vCPUs (AMD EPYC).", "PBEsol points that settle a minimum, and its search for lower states, in the DFT code, 5 runs (109 atoms): 26 to 38 s each on one H100.", "PBEsol points that settle a saddle, and its search for lower states, in the DFT code, 5 runs (109 atoms): 28 to 85 s each on one H100.", "PBEsol single points that steer the search in the DFT code, 10 runs (109 atoms): 11 to 21 s each on one H100.", "RPBE relaxation of a bulk metal in the DFT code (2 atoms): 7 s on 8 vCPUs (AMD EPYC).", "RPBE relaxation of a clean slab, 2 runs (108 atoms): 67 to 487 s each on 16 vCPUs (Intel Xeon).", "RPBE single point of a clean slab, with the search for lower states, in the DFT code (108 atoms): 505 s on 16 vCPUs (AMD EPYC 9755).", "RPBE states of a free atom in the DFT code (1 atoms): 10 s on 8 vCPUs (AMD EPYC).", "RPBE points that settle a minimum, and its search for lower states, in the DFT code, 3 runs (109 atoms): 26 to 52 s each on one H100.", "RPBE points that settle a saddle, and its search for lower states, in the DFT code, 4 runs (109 atoms): 30 to 42 s each on one H100."]}